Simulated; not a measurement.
{"what": "Modifying a surface, as before an etch: added S, on bare Si(111), with adatoms and rest atoms (2×2)", "coverage": "18 S atoms in the cell, which is 11.7 per nm², or 3/2 for each (1×1) cell of the unreconstructed face", "series": "The coverage changes, through 1, 3, 6, 12, 18 and 24 in the cell.", "method": "Plane-wave PAW DFT in our DFT code, with a smooth cutoff centred on 570 eV, a Γ-centred 3×3 mesh, a dipole correction, and Gaussian smearing of 0.02 eV, extrapolated to zero. Slabs and gases were relaxed in r²SCAN+rVV10. RPBE, rev-vdW-DF2 and HSE06 are single points on the r²SCAN+rVV10 structures and lattice, and of those only rev-vdW-DF2 has dispersion. The cell keeps the untreated lattice, so a modified layer can be strained. Energies have no zero-point, thermal or spin–orbit terms, and none is a barrier. Each slab's energy had a search for lower electronic states, spin-polarised ones included (a lighter one in HSE06). Each gas is the lowest of a few shapes, in each functional's own lowest spin, which needn't be the measured ground state.", "starting_surface": "H₁₂Si₇₅, over 153.5 Å². The slab was cut from the bulk crystal, with 3 bilayers, adatoms on T4 sites and an H-capped back. The lowest bilayer and its H are held. The (2×2) pattern is a model of the real face's larger 7×7 reconstruction.", "search": "Basin hopping with short anneals, on the learned potentials PET-MAD-XS and PET-MAD-S (1.6), which have no spin, tried 21,497 structures, with the added atoms on the surface, in its bonds and beneath it. From the lowest, 200 more were tried on another learned potential. The lowest structures at a neighbouring coverage (after a further search) were also tried here, first on a learned potential. The structure shown was missed by this coverage's own search, and found by a further search from a neighbouring coverage's lowest. The surface's own atoms could move, but none was added or lost. A structure didn't count if a molecule had come off, if two like added atoms had bonded, if one lay among the held atoms, or if it stood over 6 Å above the starting top. DFT calculated 21 of them and relaxed 3, with PET-MAD-S choosing the optimiser's steps. The lowest in this cell needn't be the real surface's form, nor one that it can reach.", "known_errors": "This kind's check against measurements passed for structures, and missed for energies and levels. In r²SCAN+rVV10, 25 bond lengths of adatoms on metals, Si and Ge were off by a mean 1.3% (0.03 Å), and the commonest site was right in all 30 layers, though for I on Ni(100) the lowest structure was a rebuilt one, and not the measured overlayer. It overbound H, O, Cl and I on metals by a mean 12% of the bond to the free atom (0.41 eV in 14 cases, against a mark of 8%), and by 28% in the four with a halogen. On those 14, rev-vdW-DF2 erred by 12% and RPBE by 5%. They take the lowest calculated coverage, which can be below the measured one. In r²SCAN+rVV10, eight changes of a work function, ionisation energy or electron affinity were off by a mean 38% (0.51 eV, against a mark of 25%), and 11 of 12 measured signs were right. The largest error was 87% (2.6 eV), for O on diamond, where the search found a rebuilt layer that the real surface needn't have. No binding energy was checked on a semiconductor. Against nine measured enthalpies of reactions among main-group gases, the bare electronic energies were off by a mean 2% (0.16 eV) in r²SCAN+rVV10, 8% in RPBE, 5% in rev-vdW-DF2 and 2% in HSE06. Against four of tungsten's fluorides, which also lack spin–orbit coupling, r²SCAN+rVV10 overbound by a mean 7% (0.9 eV). Removal energies haven't been checked against measurements, and aren't etch rates. They can jump by several eV between coverages, with how well the hole heals. Of about 1,600 whose remaining atoms another calculation also reached, a fifth were over 10% lower with the rest in its lowest known form. RPBE's removal energies can be far below the others'. In one test each on Si, TiN and HfO₂, relaxing the slabs in RPBE at its own volume raised them by 1, 5 and 19% (up to 0.65 eV), which closed under a fifth of that difference. A second search, twice as hard and from another seed, ended over 0.05 eV a cell above or below the first in 3 of 78 plain overlayers, and in 33 of 76 rebuilt layers. Those 33 differed by a median 3% of the mean reaction energy (0.04 eV), and four by over 10%. On the same structures and one k-point, VASP differed from our DFT code by a mean 0.7% in both 173 reaction energies (0.01 eV) and 100 removal energies (0.03 eV). Lower structures can still have been missed. A rebuilt layer's shift of levels depends on the structure that its search ended in, which all the methods share. In 76 such layers a second search moved it by a mean 22% (0.24 eV) in r²SCAN+rVV10, and by up to 2 eV, with a change of sign. It moved 78 plain overlayers' shifts by a mean 4%, and seven of those by 0.05 to 0.5 eV.", "lowest_structure_in_r²SCAN+rVV10": "Back bonds broken in the cell: 21. Added atoms that lie beneath a neighbour: 5. Atoms other than H, N, O, S and halogens that lie over 1.2 Å from the starting places that they best match: 7 Si (up to 5.3 Å; 4 lifted by over 1.5 Å, and at most 4.7). New bonds among the surface's own atoms: 3 Si–Si.", "reaction_energies_eV (negative is downhill)": [{"reaction": "1/2 S₂(g) → S(surface)", "mean_from_the_starting_surface": {"r²SCAN+rVV10": -2.16, "RPBE": -1.7, "rev-vdW-DF2": -2.07, "HSE06": -2.05}, "methods_on_its_sign": "they agree", "mean_from_12_to_18_in_the_cell": {"r²SCAN+rVV10": -1.85, "RPBE": -1.37, "rev-vdW-DF2": -1.78, "HSE06": -1.69}}, {"reaction": "S(g) → S(surface)", "mean_from_the_starting_surface": {"r²SCAN+rVV10": -4.59, "RPBE": -4.04, "rev-vdW-DF2": -4.53, "HSE06": -4.37}, "methods_on_its_sign": "they agree"}, {"reaction": "H₂S(g) → S(surface) + H₂(g)", "mean_from_the_starting_surface": {"r²SCAN+rVV10": -1.34, "RPBE": -0.93, "rev-vdW-DF2": -1.3, "HSE06": -1.1}, "methods_on_its_sign": "they agree"}], "taking_off_an_atom": {"about": "The energy to take one atom of the surface into the gas, alone or with ligands from within 5 Å. PET-MAD-S ranked up to 12 unlike atoms that have enough within that reach, mostly with only their own and the nearest others, and DFT relaxed what the easiest of those left behind. That had no further search, so each value is an upper bound on its reaction's energy in this cell. A lone atom was taken from a modified site. Bonds and moves are net changes, since a like atom can drop into the hole. Only these products were tried.", "from_this_surface": [{"leaves_as": "Si(g)", "its_unpaired_electrons_in_r²SCAN+rVV10": 2, "energy_eV": {"r²SCAN+rVV10": 6.06, "RPBE": 4.85, "rev-vdW-DF2": 5.89, "HSE06": 5.79}, "methods_on_the_sign": "they agree", "bonds_cut": {"Si–Si": 1, "Si–S": 3}, "net_bonds_gained_by_the_rest": {"Si–S": 2, "Si–Si": -1}, "atoms_tried": 7, "largest_move_of_the_rest_Å": 1.88}, {"leaves_as": "SiS(g)", "its_unpaired_electrons_in_r²SCAN+rVV10": 0, "energy_eV": {"r²SCAN+rVV10": 3.6, "RPBE": 2.25, "rev-vdW-DF2": 3.23, "HSE06": 3.19}, "methods_on_the_sign": "they agree", "bonds_cut": {"Si–Si": 1, "Si–S": 3}, "net_bonds_gained_by_the_rest": {"Si–S": 3, "Si–Si": -1}, "its_ligands": "It had 1 of its 1 ligand already.", "atoms_tried": 7, "largest_move_of_the_rest_Å": 1.55}], "from_the_starting_surface": [{"leaves_as": "Si(g)", "its_unpaired_electrons_in_r²SCAN+rVV10": 2, "energy_eV": {"r²SCAN+rVV10": 5.23, "RPBE": 4.85, "rev-vdW-DF2": 5.2, "HSE06": 5.11}, "methods_on_the_sign": "they agree", "bonds_cut": {"Si–Si": 4}, "atoms_tried": 5, "largest_move_of_the_rest_Å": 0.53}]}, "the_modified_layer": {"about": "All in r²SCAN+rVV10, as means over each group. For the surface's own atoms, two numbers are the values before and after the modification. Bonds are judged by distance. A back bond joins two of the starting surface's atoms, other than H and terminal groups, and counts as broken once it's 25% longer or another atom has gone into it. ICOHP (more negative for a stronger covalent bond, and not a bond energy) and the bond order ICOBI come from our DFT code's own, still provisional projection, and compare only between bonds of the same elements. Bader's charges are left out where their basins are in doubt. Löwdin's depend on the projection, and show only trends.", "added_atoms": [{"atoms": "13 S, bonded to 2 Si", "height_over_those_Å": 1.02, "Bader_charge_e": -1.32, "Löwdin_charge_e": -0.26, "S–Si": {"length_Å": 2.163, "range_Å": [2.11, 2.21], "ICOHP_eV": -6.37, "ICOBI": 0.91}}, {"atoms": "5 S, bonded to 2 Si, with at least one of those over 0.6 Å above it", "height_over_those_Å": -0.21, "Bader_charge_e": -1.35, "Löwdin_charge_e": -0.27, "S–Si": {"length_Å": 2.155, "range_Å": [2.11, 2.19], "ICOHP_eV": -6.21, "ICOBI": 0.87}}], "lowest_and_highest_added_atom_over_the_starting_top_Å": [-2.27, 4.74], "mean_distance_to_the_nearest_like_added_atom_Å": {"S": 3.23}, "the_surface's_atoms": [{"atoms": "10 Si, bonded to 1 S of the added atoms", "rise_Å": 0.01, "Bader_charge_e": [-0.1, null], "change_of_Löwdin_charge_e": 0.22, "back_bonds_an_atom": {"before": 4.1, "kept": 3.0, "broken": 1.1}, "kept_back_bonds": {"to": "Si", "length_Å": [2.378, 2.372], "ICOHP_eV": [-5.14, -5.36], "ICOBI": [0.882, 0.89]}}, {"atoms": "1 Si, bonded to 2 S of the added atoms", "rise_Å": -0.07, "Bader_charge_e": [-0.13, 1.19], "change_of_Löwdin_charge_e": 0.39, "back_bonds_an_atom": {"before": 4.0, "kept": 2.0, "broken": 2.0}, "kept_back_bonds": {"to": "Si", "length_Å": [2.396, 2.4], "ICOHP_eV": [-4.88, -5.19], "ICOBI": [0.856, 0.863]}}, {"atoms": "3 Si, bonded to 3 S of the added atoms", "rise_Å": 0.96, "Bader_charge_e": [0.13, 1.9], "change_of_Löwdin_charge_e": 0.49, "back_bonds_an_atom": {"before": 4.0, "kept": 0.7, "broken": 3.3, "new": {"Si": 0.3}}, "kept_back_bonds": {"to": "Si", "length_Å": [2.47, 2.432], "ICOHP_eV": [-4.28, -4.91], "ICOBI": [0.852, 0.819]}}, {"atoms": "1 lifted Si, bonded to 3 S of the added atoms", "rise_Å": 2.1, "Bader_charge_e": [0.05, 1.86], "change_of_Löwdin_charge_e": 0.57, "back_bonds_an_atom": {"before": 4.0, "kept": 0.0, "broken": 4.0, "new": {"Si": 1.0}}}, {"atoms": "3 lifted Si, bonded to 4 S of the added atoms", "rise_Å": 3.98, "Bader_charge_e": [0.03, 2.71], "change_of_Löwdin_charge_e": 0.83, "back_bonds_an_atom": {"before": 3.7, "kept": 0.0, "broken": 3.7}}], "broken_back_bonds_in_the_cell": 21}, "levels_eV": {"about": "The edges are the highest filled and lowest empty levels on the mesh, from the vacuum over the top face. The whole slab's are often states of its untreated back, so the upper half's take only levels with a third or more of their weight above about the starting slab's middle, and can jump by 1 eV or more as a level crosses that share. They are a thin slab's, which may be surface states, and aren't the bulk's ionisation energy or electron affinity.", "edges": {"r²SCAN+rVV10": {"before": {"whole_slab": [-5.07, -4.35], "upper_half": [-5.07, -4.35]}, "after": {"whole_slab": [-5.76, -4.57], "upper_half": [-5.76, -4.57]}}, "HSE06": {"before": {"whole_slab": [-5.21, -4.15], "upper_half": [-5.21, -4.15]}, "after": {"whole_slab": [-6.05, -4.45], "upper_half": [-6.05, -4.45]}}}, "rise_of_the_vacuum_level_over_the_held_atoms'_potential": {"r²SCAN+rVV10": 0.58, "RPBE": 0.57, "rev-vdW-DF2": 0.6, "HSE06": 0.71}}, "other_structures": {"others_that_r²SCAN+rVV10_relaxed_to_within_0.01_to_0.2_eV_a_cell": 0, "some_with_other_sites_or_bonds (which needn't be the next lowest)": [{"r²SCAN+rVV10_energy_above_this_one_eV_a_cell": 1.58, "added_atoms": "11 S bonded to 2 Si; 6 S bonded to 2 Si, with at least one of those over 0.6 Å above it; 1 S bonded to 3 Si. Broken bonds of the surface's own: 23. New ones: 4."}]}, "structure": {"about": "Relaxed in r²SCAN+rVV10, in Cartesian Å, and without its 36 deepest atoms.", "cell": [[13.315, 0.0, 0.0], [-6.657, 11.531, 0.0], [0.0, 0.0, 29.0]], "added": ["S -1.38 7.76 16.47", "S 8.93 5.94 15.94", "S -0.87 10.76 14.58", "S 8.80 2.86 14.52", "S -1.38 4.92 14.39", "S 6.17 5.23 13.71", "S -2.78 8.05 13.57", "S 0.64 7.76 13.51", "S 1.62 4.50 12.74", "S 11.63 2.09 12.68", "S -3.92 11.13 12.66", "S 8.78 0.17 12.58", "S 5.51 1.67 12.51", "S 9.04 5.80 12.47", "S 6.10 8.33 12.35", "S 1.90 7.67 10.46", "S -4.35 7.85 10.22", "S 4.89 7.54 9.46"], "others": ["Si -2.53 6.58 15.11", "Si -1.01 8.66 14.56", "Si 8.23 4.88 14.19", "Si -0.14 5.82 12.85", "Si -1.73 11.14 12.64", "Si 9.44 2.23 12.56", "Si 6.96 6.35 12.02", "Si -1.16 9.82 10.68", "Si -1.17 5.80 10.65", "Si 2.22 4.15 10.65", "Si 8.74 3.52 10.62", "Si 12.12 1.92 10.58", "Si 2.33 0.06 10.58", "Si 2.31 11.34 10.47", "Si 5.82 9.25 10.38", "Si 5.58 1.84 10.36", "Si 6.88 5.12 9.98", "Si 1.14 2.05 9.97", "Si -2.20 7.84 9.88", "Si 4.58 11.33 9.83", "Si 4.68 3.95 9.81", "Si 1.01 9.51 9.80", "Si 10.97 3.85 9.80", "Si 0.97 5.90 9.63", "Si -5.34 9.69 9.63", "Si 7.81 1.66 9.59", "Si 4.42 0.02 9.55", "Si 7.64 5.72 7.64", "Si 1.09 1.94 7.54", "Si -2.20 7.70 7.49", "Si 4.47 11.50 7.46", "Si 4.43 3.84 7.45", "Si 11.06 3.88 7.45", "Si 1.07 9.60 7.44", "Si 4.49 7.73 7.34", "Si 1.11 5.79 7.33", "Si -5.51 9.64 7.32", "Si 7.77 1.90 7.30", "Si 4.42 0.02 7.26", "Si 9.90 5.79 6.73", "Si -0.03 3.84 6.65", "Si 3.30 9.63 6.65", "Si 10.02 1.92 6.64", "Si 3.35 5.78 6.64", "Si 3.28 1.96 6.63", "Si 0.01 0.03 6.63", "Si 6.70 7.66 6.63", "Si 6.64 3.84 6.62", "Si -0.02 7.69 6.61", "Si -3.30 9.59 6.59", "Si 0.00 11.52 6.59"]}, "beyond_DFT": {"method": "The RPA is exact exchange and the random-phase approximation's correlation on PBEsol's orbitals, in our DFT code, as single points without spin on the r²SCAN+rVV10 structures, and rSE adds renormalised single excitations. The slabs have one shifted k-point, or 2×2 where that needed a large correction, and 10 Å or more of vacuum, and the response a cutoff of 200 eV, with our DFT code's own corrections for the mesh and that cutoff. A 2×2 mesh moved three such energies by at most 2%, and six with large corrections by 1 to 22% (about 0.02 eV at most). 400 eV moved three on Si(100) by about 1%. These values haven't been checked against measurements.", "k_mesh": "1×1", "reaction": "H₂S(g) → S(surface) + H₂(g)", "mean_from_the_starting_surface_eV": {"RPA": -1.3, "RPA+rSE": -1.45}}, "run_times": ["r²SCAN+rVV10 relaxation of the starting surface in our DFT code, with other functionals' single points (87 atoms): 509 s on 16 vCPUs (AMD EPYC).", "r²SCAN+rVV10 relaxations of a gas in our DFT code, with other functionals' single points, 6 runs (1 to 3 atoms): 29 to 671 s each on 8 vCPUs (AMD EPYC).", "relaxations with the treatment undone, on the learned potential PET-MAD-S (1.6): 37 s on 16 vCPUs (AMD EPYC 9755).", "r²SCAN+rVV10 relaxations of the surfaces that products leave behind, in our DFT code, with other functionals' single points (86 atoms): 1,273 s on 16 vCPUs (AMD EPYC).", "HSE06 single points in our DFT code, from r²SCAN+rVV10's states, 2 runs (87 to 105 atoms): 68 to 106 s each on one H100.", "basin hopping on the learned potentials PET-MAD-XS and PET-MAD-S (1.6), 4 runs (105 atoms): 2,550 to 3,016 s each on 16 vCPUs (AMD EPYC, Intel Xeon).", "random changes to structures, with no calculation: 9 s on 4 vCPUs (AMD EPYC).", "relaxations with a learned potential, and not DFT, 3 runs (105 atoms): 1 to 22 s each on one shared H100.", "r²SCAN+rVV10 relaxations of a coverage's candidates in our DFT code, with other functionals' single points, 2 runs (105 atoms): 1,105 to 1,922 s each on 16 vCPUs (AMD EPYC, Intel Xeon 6975P-C).", "r²SCAN+rVV10 relaxations of the surfaces that products leave behind, in our DFT code, with other functionals' single points (104 atoms): 2,960 s on 32 vCPUs (AMD EPYC 9755).", "the RPA on PBEsol's orbitals, in our DFT code, 4 runs (2 to 105 atoms): 11 to 104 s each on one H100."]}